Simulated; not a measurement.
{"formula": "Au4InGa2", "space_group": "R-3m", "property": "relaxed structure and formation energy", "method": {"name": "r²SCAN", "program": "dft", "known_error": "On alloys and other crystals with few anions or none in our tests, it missed measured formation enthalpies by 0.05 eV per atom and volumes by 1.5% on average. Its competing phases and elements may have used any of our builds. Put on one zero, their energies agreed within 0.13 meV per atom in nine of ten, but about one magnetic run in fifty ended in another state."}, "notes": ["A learned potential took the relaxation's first steps, and DFT finished it. No distortion of lower symmetry was looked for, except any that an order of spins or orbitals brings, so the crystal may be unstable against one.", "The values with spin–orbit coupling rest on a further run, with no atom moved. All the others leave it out.", "The hull is built from a list of measured and predicted phases of these elements, in the same method. Most of those were relaxed by a learned potential and then loosely by DFT, which in a few left the potential's cell as it was.", "In our tests the cohesive energies of 22 transition metals missed by 0.4 eV per atom on average, and a compound carries its elements' errors in proportion.", "The states at the Fermi level are averaged over about 0.1 eV.", "A label such as Au1 counts that element's sites, in the structure's order.", "The formation energy is relative to fcc Au, tetragonal In and α-Ga.", "Our list of phases has no other structure of this formula, so none was compared."], "values": {"formation_energy_eV_per_atom": -0.143, "energy_above_hull_meV_per_atom": 71, "cohesive_energy_eV_per_atom": 3.25, "band_gap_eV": 0.0, "states_at_fermi_level_per_eV_per_atom": 0.33, "unenhanced_sommerfeld_coefficient_mJ_per_K2_per_mol_of_atoms": 0.78, "density_g_per_cm3": 12.1, "volume_Å3_per_atom": 20.43, "magnetic_order": "none", "formation_energy_with_spin_orbit_eV_per_atom": -0.15, "band_gap_with_spin_orbit_eV": 0.0, "states_at_fermi_level_with_spin_orbit_per_eV_per_atom": 0.34, "dimensions_of_bonding": 3, "is_polar": false, "nearest_neighbours_Å": {"Au–Ga": 2.56, "Au–Au": 2.85, "Au–In": 2.85}, "neighbours": {"Au1": "4 Ga (3 at 2.56 and 1 at 2.63 Å), 3 Au at 2.85 Å and 1 In at 2.90 Å", "Au2": "3 Au at 2.85 Å, 3 In at 2.85 Å and 3 Ga at 3.27 Å", "In": "8 Au (6 at 2.85 and 2 at 2.90 Å)", "Ga": "7 Au (3 at 2.56, 1 at 2.63 and 3 at 3.27 Å) and 3 Ga at 3.11 Å"}, "lowest_mixture_of_other_formulas": [{"formula": "Au3Ga2", "space_group": "Pnma", "share_of_atoms": 0.714, "formation_energy_eV_per_atom": -0.187, "structure_is_from": "Alexandria"}, {"formula": "AuIn", "space_group": "Cmcm", "share_of_atoms": 0.286, "formation_energy_eV_per_atom": -0.28, "structure_is_from": "our own calculations"}], "energy_above_that_mixture_meV_per_atom": 71}, "structure": {"cell": {"a": 4.247, "c": 27.454}, "sites": [["Au", "6c", 0, 0, 0.1056], ["Au", "6c", 0, 0, 0.3863], ["In", "3a", 0, 0, 0], ["Ga", "6c", 0, 0, 0.2015]], "relaxed_in": "r²SCAN", "before_relaxation": {"source": "a calculated one from the Alexandria database", "space_group": "R-3m", "cell": {"a": 4.319, "c": 27.585}, "sites": [["Au", "6c", 0, 0, 0.1059], ["Au", "6c", 0, 0, 0.3868], ["In", "3a", 0, 0, 0], ["Ga", "6c", 0, 0, 0.2034]]}}, "notes_on_the_results": {"notes": ["No lower state came from starting with parallel spins."]}, "run_times": {"relaxation_and_ground_state": ["The learned potential PET-MAD, first guess at the structure, which DFT may not use (7 atoms): 14 s on 4 vCPUs (AMD EPYC).", "r²SCAN single point, 5 runs (7 atoms): from 6 s (81 k-points, spin-polarised) to 11 s (256 k-points, spin-polarised, light settings) on 4 vCPUs (AMD EPYC), summing to 45 s.", "r²SCAN relaxation (7 atoms, 338 k-points, 6 steps): 23 s on 4 vCPUs (AMD EPYC).", "r²SCAN relaxation (7 atoms, 722 k-points, 5 steps): 11 s on 16 vCPUs (AMD EPYC).", "r²SCAN single point with band energies (7 atoms, 392 k-points, bands at 180 k-points): 25 s on 4 vCPUs (AMD EPYC).", "r²SCAN single point with density of states (7 atoms, 196 k-points, 1,568-point k-mesh for the density of states): 15 s on 4 vCPUs (AMD EPYC).", "r²SCAN+SOC single point with density of states (7 atoms, 196 k-points, 1,568-point k-mesh for the density of states): 23 s on 16 vCPUs (AMD EPYC).", "Together these used 17 vCPU-minutes."]}}